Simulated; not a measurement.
{"property": "binding energies and charge levels of a defect pair", "host": "wurtzite AlN", "formula": "AlN", "space_group": "P6_3mc", "defect": "Sc on a site of Al next to Ti on a site of Al", "symbol": "Sc_Al–Ti_Al", "method": "The defects' values and the gaps are calculated by DFT, and not measured. The main ones are the hybrid HSE06's, with PBE0's and r²SCAN's beside them where those were obtained. The program is the DFT code, a plane-wave PAW code, at 420 eV, with one mean-value k-point in each supercell. In every functional the cell is held at r²SCAN's lattice, and the host's sites and the distances between them are r²SCAN's. At each charge r²SCAN relaxed many starts in the small cell (sites, bonds made or broken, spins and random moves), and the best of those in the main cell. HSE06 then relaxed the best few at the charges that might be stable, with further starts where a carrier might settle on one atom. PBE0, whose gap is wider, relaxed HSE06's lowest states again. Charged cells have Kumagai and Oba's correction (Phys. Rev. B 89, 195205), by our own code, with the static permittivity. Band edges are the perfect crystal's in the same functional, a hybrid's from a coarse mesh plus r²SCAN's change to a fine one, and they aren't shifted to the measured gap. As a check of the size, r²SCAN's lowest structures were relaxed again in the large cell. There is no spin–orbit coupling, dispersion term or vibrational energy. Each run's spin is collinear and fixed. Open shells with no net spin were tried only on dangling bonds in a covalent crystal, or where some moments had turned over by themselves. Holes on separate anions were mostly tried only with parallel spins, so their net spin is undecided.", "known_error": "Against 60 measured levels of pairs, most of them in Si and none a deep one in an oxide, this method's HSE06 missed by 0.09 eV on average and by at most 0.42, so close levels or spins may be in the wrong order, and 14 of the 60 came out metastable or at or beyond a band's edge. Against 18 measured binding energies HSE06 missed by 0.21 eV on average and by at most 0.74, nearly always binding too strongly. Other functionals' values weren't checked against measurements. Levels in wide-gap oxides and nitrides are probably less sure, since they move with the share of exact exchange. The large cell moved about 95% of r²SCAN's levels and bindings by 0.09 eV or less, though it tends to move a layered host's further. Searching 61 defects again, with three times the random moves, found a lower state in HSE06 for 5 of them, by 0.2 to 0.5 eV, and at 7 of 183 stable charges.", "definitions": "The two parts are nearest neighbours of their kinds of site, and an interstitial lies beside its partner or on an atom beside it. A binding energy is the separate parts' energy less the pair's, so it's positive where they attract. At a fixed charge the parts share it in the cheapest way that their counted states allow, which may leave a hole (h⁺) or an electron (e⁻) to the crystal. At a given Fermi level each has its own stable charge, and electrons come and go at that level. A neutral defect is the lowest of its neutral state and its charged ones with their carriers given to the crystal, at the band's edge or self-trapped. Each charge has the lowest sites, shape and spin that were found for it, so a level may join states on unlike sites. Levels are thermodynamic. Stable charges, structures and unlabelled values are HSE06's. A level at or just beyond an edge is of a localised state, and may lie inside the real gap, above all where HSE06's is too narrow. Another functional's values are for the same charges, from its own valence band, and may lie outside its own gap. They're left out where no such state was obtained in it, or its lowest isn't counted. A state isn't counted if a carrier has over 30% of its weight spread on the far half of the atoms, so shallow, hydrogen-like levels are missing, and such a donor or acceptor shows as charged across the gap. Nor is one in which the host breaks down at an extreme charge, by joining its anions with more holes than the parts bring or by further atoms leaving their sites, though most that have a milder charge's shape do count, as do most pairs with v_O at +2. Such states weren't searched in full. A state's energy is its cell's less the perfect cell's, with its electrons exchanged at the valence band's top and no reservoir for its atoms. Its nearest atoms are in Å from its middle. An atom's moment is the spin in its share of the cell, which can be a neighbour's dangling bond's. A small v is a vacancy.", "notes_with_values_in_HSE06_unless_they_name_another_method": [], "band_gap_eV": {"HSE06": 5.6, "PBE0": 6.32, "r2SCAN": 4.88}, "binding_energies": {"at_fixed_charge": [{"reaction": "Sc_Al(0) + Ti_Al(+1) → Sc_Al–Ti_Al(+1)", "binding_eV": {"HSE06": 0.07, "PBE0": 0.07, "r2SCAN": 0.07, "r2SCAN_in_the_large_cell": 0.07}}, {"reaction": "Sc_Al(0) + Ti_Al(0) → Sc_Al–Ti_Al(0)", "binding_eV": {"HSE06": 0.09, "PBE0": 0.09, "r2SCAN": 0.14, "r2SCAN_in_the_large_cell": 0.15}}, {"reaction": "Sc_Al(0) + Ti_Al(-1) → Sc_Al–Ti_Al(-1)", "binding_eV": {"HSE06": 0.25, "PBE0": 0.24, "r2SCAN": 0.37, "r2SCAN_in_the_large_cell": 0.39}}], "by_fermi_level_in_HSE06": [{"fermi_level": "the valence band's top", "reaction": "Sc_Al(0) + Ti_Al(+1) → Sc_Al–Ti_Al(+1)", "binding_eV": {"HSE06": 0.07}}, {"fermi_level": "mid-gap", "reaction": "Sc_Al(0) + Ti_Al(+1) → Sc_Al–Ti_Al(+1)", "binding_eV": {"HSE06": 0.07}}, {"fermi_level": "the conduction band's bottom", "reaction": "Sc_Al(0) + Ti_Al(-1) → Sc_Al–Ti_Al(-1)", "binding_eV": {"HSE06": 0.25}}], "between_neutral_defects_in_HSE06": {"binding_eV": {"HSE06": 0.09}, "with_their_carriers_in_the_crystal": []}, "further_apart_in_r2SCAN": {"charge": 1, "about": "Some pairings beyond nearest neighbours, on the nearest pair's kinds of site, each relaxed once at its spin, with no search. A negative energy means that it's bound more strongly.", "pairings": [{"sites_apart_Å": 4.37, "energy_above_the_nearest_pair_eV": {"r2SCAN": 0.07}}]}}, "stable_charges_in_HSE06": [1, 0, -1], "charge_transition_levels": [{"transition": "(+1/0)", "above_valence_band_eV": {"HSE06": 3.54, "PBE0": 3.91, "r2SCAN": 3.19, "r2SCAN_in_the_large_cell": 3.18}, "below_conduction_band_in_HSE06_eV": 2.06}, {"transition": "(0/-1)", "above_valence_band_eV": {"HSE06": 4.79, "PBE0": 5.17, "r2SCAN": 4.16, "r2SCAN_in_the_large_cell": 4.14}, "below_conduction_band_in_HSE06_eV": 0.8}], "parts_alone": {"Sc_Al": {"stable_charges_in_HSE06": [0], "charge_transition_levels": [], "levels_at_or_just_beyond_an_edge_in_HSE06": [{"transition": "(0/-1)", "above_valence_band_eV": {"HSE06": 5.73, "PBE0": 6.12, "r2SCAN": 5.12, "r2SCAN_in_the_large_cell": 5.1}, "below_conduction_band_in_HSE06_eV": -0.14, "below_conduction_band_in_PBE0_eV": 0.21}]}, "Ti_Al": {"stable_charges_in_HSE06": [1, 0, -1], "charge_transition_levels": [{"transition": "(+1/0)", "above_valence_band_eV": {"HSE06": 3.56, "PBE0": 3.93, "r2SCAN": 3.25, "r2SCAN_in_the_large_cell": 3.25}, "below_conduction_band_in_HSE06_eV": 2.04}, {"transition": "(0/-1)", "above_valence_band_eV": {"HSE06": 4.95, "PBE0": 5.33, "r2SCAN": 4.4, "r2SCAN_in_the_large_cell": 4.38}, "below_conduction_band_in_HSE06_eV": 0.65}]}}, "states": [{"method": "HSE06", "charge": 1, "stable_for_fermi_levels_eV": [0.0, 3.54], "net_spin_μB": 0, "structure": "One Ti lies on a 4-fold site of Al, with 4 N at 1.89 to 1.93 Å. One Sc lies on a 4-fold site of Al, with 4 N at 2.03 to 2.08 Å. Those two atoms are 3.13 Å apart.", "energy_eV": {"HSE06": -3561.658}, "of_which_Kumagai_Oba_correction_eV": 0.356, "nearest_atoms": ["Ti -0.80 -0.46 -1.26", "Sc 0.80 0.46 1.26", "N -0.91 -0.53 0.62", "N -2.37 0.48 -1.79", "N -0.77 -2.29 -1.79", "N 0.82 0.47 -1.72", "N 2.47 -0.51 0.68", "N 0.79 2.40 0.68", "N 0.79 0.45 3.32"]}, {"method": "HSE06", "charge": 0, "stable_for_fermi_levels_eV": [3.54, 4.79], "net_spin_μB": 1, "structure": "One Ti lies on a 4-fold site of Al, with 4 N at 1.96 to 2.03 Å. One Sc lies on a 4-fold site of Al, with 4 N at 2.03 to 2.08 Å. Those two atoms are 3.12 Å apart. Its largest moments, in μB, are 0.83 on Ti.", "energy_eV": {"HSE06": -3558.115}, "of_which_Kumagai_Oba_correction_eV": 0, "nearest_atoms": ["Ti -0.79 -0.46 -1.26", "Sc 0.79 0.46 1.26", "N -2.40 0.55 -1.75", "N -0.72 -2.36 -1.75", "N -0.91 -0.53 0.76", "N 0.92 0.54 -1.71", "N 2.50 -0.51 0.72", "N 0.81 2.43 0.72", "N 0.81 0.47 3.34"], "next_state_found": {"method": "HSE06", "higher_by_eV": {"HSE06": 0.08}, "net_spin_μB": 1, "structure": "One Sc lies on a 4-fold site of Al, with 4 N at 2.03 to 2.05 Å. One Ti lies on a 4-fold site of Al, with 4 N at 1.96 to 2.06 Å. Those two atoms are 3.09 Å apart. Its largest moments, in μB, are 0.83 on Ti."}}, {"method": "HSE06", "charge": -1, "stable_for_fermi_levels_eV": [4.79, 5.6], "net_spin_μB": 2, "structure": "One Sc lies on a 4-fold site of Al, with 4 N at 2.04 to 2.08 Å. One Ti lies on a 4-fold site of Al, with 4 N at 2.03 to 2.22 Å. Those two atoms are 2.85 Å apart. Its largest moments, in μB, are 1.41 on Ti and 0.19 on Sc.", "energy_eV": {"HSE06": -3553.321}, "of_which_Kumagai_Oba_correction_eV": 0.048, "nearest_atoms": ["Sc 0.77 0.45 -1.11", "Ti -0.77 -0.45 1.11", "N 0.98 0.57 0.92", "N -2.52 0.54 0.75", "N -0.79 -2.46 0.75", "N 2.46 -0.54 -1.73", "N 0.77 2.41 -1.73", "N -0.96 -0.56 -1.68", "N -0.77 -0.45 3.33"], "next_state_found": {"method": "HSE06", "higher_by_eV": {"HSE06": 0.05}, "net_spin_μB": 2, "structure": "One Sc lies on a 4-fold site of Al, with 4 N at 2.03 to 2.11 Å. One Ti lies on a 4-fold site of Al, with 4 N at 1.98 to 2.13 Å. Those two atoms are 2.89 Å apart. Its largest moments, in μB, are 1.28 on Ti and 0.26 on Sc."}}, {"method": "HSE06", "charge": -2, "stable_for_fermi_levels_eV": null, "net_spin_μB": 3, "structure": "One Sc lies on a 4-fold site of Al, with 4 N at 2.02 to 2.16 Å. One Ti lies on a 4-fold site of Al, with 4 N at 2.04 to 2.19 Å. Those two atoms are 2.77 Å apart. Its largest moments, in μB, are 1.75 on Ti and 0.39 on Sc.", "energy_eV": {"HSE06": -3547.523}, "of_which_Kumagai_Oba_correction_eV": 0.499}, {"method": "HSE06", "charge": -3, "stable_for_fermi_levels_eV": null, "net_spin_μB": 2, "structure": "One Sc lies on a 4-fold site of Al, with 4 N at 2.05 to 2.23 Å and 1 Ti at 2.63 Å. One Ti lies on a 4-fold site of Al, with 4 N at 2.00 to 2.24 Å and 1 Sc at 2.63 Å. Those two atoms are 2.63 Å apart. Its largest moments, in μB, are 1.21 on Ti and 0.24 on Sc.", "energy_eV": {"HSE06": -3541.004}, "of_which_Kumagai_Oba_correction_eV": 1.334}], "search": {"charges_tried": [-3, -2, -1, 0, 1, 2, 3], "r2SCAN_relaxations_in_the_small_cell": 396, "r2SCAN_relaxations_in_the_main_cell": 36, "HSE06_relaxations": 13}, "host_crystal": {"lattice": "relaxed in r²SCAN", "primitive_cell_Å": ["3.1066 0.0000 0.0000", "-1.5533 2.6904 0.0000", "0.0000 0.0000 4.9785"], "atoms_Å": ["Al 0.0000 1.7936 0.0010", "Al 1.5533 0.8968 2.4902", "N 0.0000 1.7936 1.9008", "N 1.5533 0.8968 4.3900"], "static_permittivity_in_r2SCAN_xx_yy_zz": [7.7, 7.7, 9.1], "supercells": {"small": {"atoms": 72, "nearest_image_Å": 9.6}, "main": {"atoms": 160, "nearest_image_Å": 12.4, "matrix": [[-4, 0, 0], [1, -2, 2], [2, 5, 0]], "k_point": [0.188, 0.145, 0.25]}, "large": {"atoms": 320, "nearest_image_Å": 15.9}}}, "run_times": ["search of many r²SCAN relaxations, four at a time, in the small cell, 10 runs (72 atoms): 337 to 1,229 s each on 16 vCPUs (AMD EPYC).", "r²SCAN relaxation, in the main cell, 40 runs: 26 to 213 s each on 8 vCPUs (AMD EPYC, Intel Xeon).", "HSE06 band edges, in the primitive cell (4 atoms): 8 s on 32 vCPUs (AMD EPYC).", "r²SCAN band edges, in the primitive cell, 2 runs (4 atoms): 6 to 10 s each on 32 vCPUs (AMD EPYC).", "HSE06 relaxation, in the main cell, 14 runs: 5 to 13 s each on one H100.", "r²SCAN relaxation, in the large cell: 29 s on 32 vCPUs (AMD EPYC).", "r²SCAN relaxation, in the large cell, 3 runs: 5 to 6 s each on one H100.", "PBE0 relaxation, in the main cell, 4 runs: 4 to 9 s each on one H100.", "PBE0 band edges, in the primitive cell (4 atoms): 9 s on 32 vCPUs (AMD EPYC)."]}